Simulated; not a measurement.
{"formula": "LaPu4S5", "space_group": "C2/m", "property": "band gap", "method": {"name": "HSE06, without phonons or spin–orbit coupling", "program": "dft", "known_error": "In our tests HSE06 left no gap in two magnets that are measured to have one of about 1 eV or more."}, "notes": ["The calculation keeps the crystal's symmetry, so it could miss a gap that needs orbitals or charges to order, or atoms to pair.", "The remaining notes are on the crystal's structure and ground state.", "A partly filled 5f shell has several states in r²SCAN, and a calculation can end in one that is up to 0.1 eV per atom above the lowest, with another gap and another ranking of the magnetic orders. In our tests, r²SCAN's volumes for metals with moments on plutonium ran from 6% too small to 10% too large.", "The ground state's moments on plutonium are the spins alone, without the orbital moments that spin–orbit coupling brings. The real moments on plutonium, and their order, may be quite different, and in many such metals they vanish.", "DFT can miss strong correlation in the 5f bands of plutonium, so the real states at the Fermi level may be quite different.", "r²SCAN can give a metal moments that are too large, or that the real one lacks, and can choose the wrong order."], "caution": "The crystal's structure or ground state is in some doubt; see the notes after the results.", "structure": {"cell": {"a": 13.447, "b": 4.005, "c": 9.93, "beta": 119.78}, "sites": [["La", "2a", 0, 0, 0], ["Pu", "4i", 0.2006, 0, 0.7959], ["Pu", "4i", 0.4026, 0, 0.6007], ["S", "2c", 0, 0, 0.5], ["S", "4i", 0.2027, 0, 0.3066], ["S", "4i", 0.3953, 0, 0.1043]], "relaxed_in": "r²SCAN", "starting_structure": "a calculated one from the Alexandria database"}, "values": {"band_gap_eV": 0.0}, "ground_state": {"method": "r²SCAN", "program": "dft", "energy_above_hull_meV_per_atom": 8, "band_gap_eV": 0.0, "band_gap_with_spin_orbit_eV": 0.0, "magnetic_order": "antiferromagnetic"}, "notes_on_the_results": {"notes": ["The remaining notes are on the crystal's structure and ground state.", "Spin–orbit coupling takes the ground state's density of states at the Fermi level from 0.54 to 0.84 per eV per atom. So large a change may come from a sharp peak, and is then unreliable."]}, "run_times": {"this_property": ["HSE06 single point with band energies, 2 runs (20 atoms, 36 k-points, bands at 8 k-points, spin-polarised): 5.7 to 8.8 h each on 32 vCPUs.", "PBEsol+U single point, 3 runs (20 atoms, 8 k-points, spin-polarised): 25 s to 4.7 min each on 4 vCPUs (AMD EPYC), summing to 5.9 min.", "PBEsol+U search for the lowest filling of the orbitals (20 atoms, 8 k-points, spin-polarised, light settings): 2.0 min on 4 vCPUs (AMD EPYC).", "HSE06 single point with band energies, unfinished (20 atoms, 36 k-points, bands at 8 k-points, spin-polarised): 10 h on 32 vCPUs (AMD EPYC).", "HSE06 single point with band energies, with its SCF unconverged, 2 runs (20 atoms, 36 k-points, bands at 8 k-points, spin-polarised): 3.0 to 4.0 min each on 32 vCPUs (AMD EPYC).", "Together these used 790 vCPU-hours."]}}